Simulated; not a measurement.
{"film": "amorphous In–Ga–Zn oxide (In:Ga:Zn = 3:1:2)", "defect": "an oxygen vacancy", "method": "Plane-wave PAW DFT in VASP 6.6.1, with the potentials In_d, Ga_d_GW, Zn, O and H, at 450 eV, in a periodic amorphous cell of about 72 metal atoms, made self-consistent at the one k-point (¼, ¼, ¼). Each run begins with a rough one in PBEsol, which in a charged cell gives a BRMIX warning, as it starts from neutral atoms. Every run is a single point at a structure that r²SCAN relaxed in our DFT code, in a cell that a learned potential had quenched. A defect's structure is a minimum from a search about one site. It needn't be the lowest there, nor its charge the stable one. The cell has one defect for about 100 O, and a uniform background cancels any charge. Its O are matched to the perfect film's by the least movement, which also names any vacant site, and a distance from the defect is from the nearest of that site and its H. r²SCAN and LAK are meta-GGAs, and HSE06 is a screened hybrid. A quadrupole coupling, as NMR sees it, is C_Q = eQV_zz/h, where V_zz is the largest principal value in size of the electric field gradient at the nucleus, with the atoms at rest and no spin. η is that tensor's asymmetry, from 0 to 1, and near 1 the sign of C_Q means little. Q is 2.85783 for ²H, −25.58 for ¹⁷O, 772 for ¹¹⁵In, 107 for ⁷¹Ga and 122 for ⁶⁷Zn, in mb (Pyykkö, Mol. Phys. 116, 1328, 2018), the last good to 8%. The cores are frozen, so their polarisation is left out. The atoms described are any H, any hydroxyl's O, the nearest metal to any H on metal and, where electrons are trapped, the nearby metal or pair of metals whose spheres gain most s electrons in r²SCAN. Beside an H, those must also match the metals that hold the electrons in our DFT code. If that leaves no O or no metal, the most changed one is added, which is that within 4 Å whose 1s level the defect moves most, up or down. In, Ga and Zn count as bonded to O within 2.65, 2.35 and 2.5 Å, and to H within 2.45, 2.2 and 2.25, and H to O within 1.3.", "film's_making": "The film is modelled by 7 cubic, periodic and stoichiometric cells of 168 atoms, with no surface and no hydrogen of their own. A learned potential cooled each from a melt, at 10 K/ps from 1,900 to 700 K, at no pressure. 1 more of this film's cells was dropped for beginning to crystallise. r²SCAN relaxed the cells to zero pressure, though a cube keeps a shear stress of about 1 GPa, and aged them: it put a vacancy (neutral, and +2) or a proton at each O, or a hydride beside each metal atom, relaxed, undid that and relaxed again, and kept any form that was over 0.04 eV lower with no O–O or metal–metal bond. A wider search can still find lower ones. A sputtered or ALD film isn't made so, and its structure may differ.", "known_errors": "Against PySCF's r²SCAN with all electrons in 11 small molecules, the gradients at In, Ga and Zn were on average 10 to 12% too small with the usual potentials, and 2 to 4% with semicore ones, which free the next s and p shells. With either they were about 4% too small at O, and 3% too large at H. In four cells of amorphous InGaZnO₄, semicore potentials raised In's by 10%, Ga's by 9% and Zn's by 4%. No value here is corrected for that. In five defects' cells with the usual potentials, a cutoff of 600 eV or four k-points moved an element's in r²SCAN by under 1% on average. No larger cell was tried, and no second code has repeated a film.", "lab_check": "Against seven measured couplings of Zn, Ga and O in crystalline oxides and hydroxides, r²SCAN's median miss was 20%, which misses our bar of 15%, LAK's 20% and HSE06's 18%. r²SCAN's were 20 to 26% too small at three Ga, 43% at the one Zn, and up to 17% too large at three O. With semicore potentials, which we tried afterwards, its median miss was 18%. We found none at In or H, or in a film.", "series": "Quadrupole couplings: oxygen vacancies in amorphous In–Ga–Zn oxide (In:Ga:Zn = 3:1:2)", "cell": {"name": "cell 1, site 99", "atoms_with_no_defect": "In36 Ga12 Zn24 O96", "side_Å": 12.97, "film's_density_g/cm³": 6.19}, "charge": "+2", "metals_about_the_vacant_site_in_the_perfect_film": "In2Zn", "atoms_within_4_Å_of_the_defect_or_described_below,_by_their_numbers_in_this_cell,_xyz_in_Å": "the vacant site: 0.00 0.00 0.00; O 164: 1.51 1.12 -0.49; Zn 55: 0.34 1.79 0.89; In 9: 1.77 -0.95 -1.11; O 110: 0.07 -2.20 -1.00; In 6: -1.90 -1.61 -0.85; O 85: -1.55 2.22 0.47; O 82: 1.86 -1.99 1.03; O 80: 0.37 0.97 2.74; Ga 39: -2.81 1.01 1.10; O 81: -3.21 -0.06 -0.32; Zn 70: 1.35 1.81 -2.45; In 31: 2.02 -0.63 2.60; O 166: 1.44 -0.07 -3.08; In 29: 0.08 -3.19 1.17; O 92: -1.97 -2.65 1.01; O 89: -2.43 -0.18 2.48; O 98: 0.11 -1.66 3.13; Ga 47: -0.90 -0.16 3.52; O 72: -1.89 -1.11 -2.91; O 73: 3.39 0.77 1.78; O 123: 0.03 3.18 -2.28; In 23: 3.67 1.54 -0.11", "nuclei": [{"nucleus": "¹⁷O of atom 164", "is": "the most changed O within 4 Å", "neighbours_(and_how_many_O_each_metal_has)": "Zn at 1.92 Å (4 O), Zn at 2.08 Å (4 O), In at 2.17 Å (6 O), In at 2.24 Å (5 O)", "from_the_defect_Å": 1.94, "in_the_perfect_film": "Zn at 1.95 Å (4 O), Zn at 2.00 Å (5 O), In at 2.08 Å (5 O), Zn at 2.39 Å (5 O)", "moved_from_there_Å": 1.26, "in_the_perfect_film_in_r²SCAN": {"C_Q_MHz": 3.02, "η": 0.95}, "C_Q_MHz": {"r²SCAN": 2.49, "LAK": 2.43, "HSE06": 2.56}, "η": {"r²SCAN": 0.23, "LAK": 0.16, "HSE06": 0.26}}, {"nucleus": "⁶⁷Zn of atom 55", "is": "the most changed metal within 4 Å", "neighbours": "O at 1.92, 1.98, 2.01 and 2.03 Å; nearest metal Ga at 3.00 Å", "from_the_defect_Å": 2.03, "in_the_perfect_film": "O at 1.92, 2.00, 2.10, 2.14 and 2.21 Å; nearest metal Ga at 2.97 Å", "moved_from_there_Å": 0.15, "in_the_perfect_film_in_r²SCAN": {"C_Q_MHz": 26.3, "η": 0.69}, "C_Q_MHz": {"r²SCAN": -18.8, "LAK": -19.1, "HSE06": -19.4}, "η": {"r²SCAN": 0.96, "LAK": 0.97, "HSE06": 0.92}}], "other_atoms_within_4_Å": {"columns": "the atom (and its neighbours), its distance from the defect in Å, C_Q in MHz in the perfect film in r²SCAN, the same here in r²SCAN, LAK and HSE06, and η here in r²SCAN", "rows": ["In 9 (6 O) 2.29 -250 169 167 178 0.91", "O 110 (In3Zn) 2.41 -1.71 2.95 2.86 3.01 0.61", "In 6 (5 O) 2.63 -137 342 338 358 0.14", "O 85 (InGaZn, was InGa2Zn) 2.74 3.19 4.16 3.87 4.36 0.52", "O 82 (In3Zn) 2.91 4.09 -2.02 -1.96 -2.04 0.77", "O 80 (In2GaZn) 2.93 3.12 -2.42 -2.35 2.45 0.98", "Ga 39 (4 O) 3.19 10.2 9.0 8.9 9.2 0.34", "O 81 (In2Ga) 3.23 5.38 5.59 5.17 5.87 0.28", "Zn 70 (4 O) 3.33 -15.2 25.0 25.4 25.3 0.69", "In 31 (6 O, was 5 O) 3.35 254 296 295 312 0.69", "O 166 (In3Zn) 3.40 -1.43 -1.21 -1.06 -1.33 0.76", "In 29 (6 O, was 5 O) 3.40 94 91 91 96 0.38", "O 92 (In3Zn) 3.45 3.50 4.31 4.01 4.57 0.40", "O 89 (InGa2) 3.47 6.12 6.16 5.79 6.39 0.50", "O 98 (In2GaZn, was InGaZn) 3.54 3.08 2.19 -1.97 2.36 0.91", "Ga 47 (4 O) 3.64 -11.0 -12.4 -12.4 -12.9 0.89", "O 72 (In3Zn) 3.64 1.26 -1.96 -1.81 -2.10 0.42", "O 73 (In2Zn, was In3) 3.90 4.75 -4.02 -3.73 -4.37 0.90", "O 123 (InGaZn2) 3.91 2.81 2.61 2.46 2.73 0.61", "In 23 (5 O) 3.98 276 176 174 186 0.12"]}, "run_times": ["r²SCAN ground state, with core levels and field gradients, in VASP, 2 runs (167 to 168 atoms): 511 to 529 s each on 16 vCPUs (AMD EPYC).", "LAK ground state, with core levels and field gradients, in VASP (167 atoms): 736 s on 16 vCPUs (AMD EPYC).", "HSE06 ground state, with core levels and field gradients, in VASP (167 atoms): 4,078 s on 16 vCPUs (AMD EPYC)."]}